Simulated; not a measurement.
{"formula": "V2CrCo", "space_group": "P4/mmm", "property": "Bader charges", "method": {"name": "r²SCAN, with Bader's analysis of the density", "program": "our DFT code", "known_error": "In our tests on over 100 crystals, our DFT code's and VASP's mean charges of an element differed by 0.01 e in the median, and by about 0.3 e at most, in perchlorates, where our DFT code's match a calculation with all the electrons."}, "notes": ["A Bader charge is not an oxidation state: in a salt it's usually smaller, and in an alloy it also counts how the atoms share the space.", "Our own script averages the atoms' charges, and gives any maximum of the density on a bond between two like atoms of a non-metal or metalloid to those atoms.", "Electrons between the atoms, as in an electride, count as an atom's unless the density has a maximum there.", "The remaining notes are on the crystal's structure and ground state.", "r²SCAN puts the magnetic metals Cr, Fe and Co too low in energy beside many of their compounds, so one that has been made can seem unstable, most of all where that element is among its competing phases.", "r²SCAN can give a metal moments that are too large, or that the real one lacks, and can choose the wrong order."], "structure": {"cell": {"a": 4.084, "c": 2.914}, "sites": [["V", "2e", 0, 0.5, 0.5], ["Cr", "1a", 0, 0, 0], ["Co", "1c", 0.5, 0.5, 0]], "relaxed_in": "r²SCAN", "starting_structure": "a calculated one from the Alexandria database"}, "values": {"mean_charges_e": {"V": 0.71, "Cr": -0.35, "Co": -1.07}, "mean_basin_volumes_Å3": {"V": 10.5, "Cr": 13.1, "Co": 14.4}}, "ground_state": {"method": "r²SCAN", "program": "our DFT code", "energy_above_hull_meV_per_atom": 42, "magnetic_order": "ferrimagnetic"}, "run_times": {"this_property": ["Our DFT code, r²SCAN single point with Bader charges (4 atoms, 4,096 k-points, spin-polarised): 2.0 min on 4 vCPUs (Intel Xeon)."]}}